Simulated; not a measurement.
{"formula": "MnFe2Ir", "space_group": "P4/mmm", "property": "magnetocrystalline anisotropy and orbital moments", "method": {"name": "r²SCAN with spin–orbit coupling, in the projected form, by second variation, summed by tetrahedra, without the spins' canting", "program": "dft", "known_error": "On 20 ferromagnetic metals in our tests, given their measured structures and orders, it had the measured easy direction for 16 and the anisotropy constant within a factor of two for 10, but another order can reverse its sign. r²SCAN has no unique form for spins that can tilt. On 60 random magnets with small cells, in the DFT code but with smearing, older PAW data and coarser k-meshes, the spin–orbit part in its multicollinear form, which we trust less, differed from the projected form's by a median of 21%, and had the other sign for 6."}, "notes": ["In the calculated order, spins are parallel out to 2.58 Å, and opposed in all of the Fe–Mn pairs at 2.65 Å and in none of the Fe–Fe pairs at 3.65 Å. The real crystal's pattern can be another.", "The anisotropy field is 2K/M, the magnetic hardness is √(K/μ₀M²), and the bound on the energy product is for a coercivity as large as that field.", "With so heavy an element, second variation can be a third off a self-consistent result.", "The anisotropy is for 0 K, and includes the dipolar energy. We haven't tested the orbital moments against measurements.", "The remaining notes are on the crystal's structure and ground state.", "r²SCAN puts the magnetic metals Cr, Fe and Co too low in energy beside many of their compounds, so one that has been made can seem unstable, most of all where that element is among its competing phases.", "r²SCAN can give a metal moments that are too large, or that the real one lacks, and can choose the wrong order."], "structure": {"cell": {"a": 3.653, "c": 3.851}, "sites": [["Mn", "1a", 0, 0, 0], ["Fe", "2e", 0, 0.5, 0.5], ["Ir", "1c", 0.5, 0.5, 0]], "relaxed_in": "r²SCAN", "starting_structure": "a calculated one from the Alexandria database"}, "values": {"anisotropy_constant_MJ_per_m3": 12.7, "anisotropy_energy_meV_per_magnetic_atom": 1.4, "easy_axis": "c", "direction_is_clear_of_the_k_point_error": true, "anisotropy_field_T": 77, "magnetic_hardness_parameter": 9.62, "bound_on_the_energy_product_kJ_per_m3": 34, "spin_magnetisation_T": 0.42, "orbital_moments_μB": {"spins along c": {"Mn": 0.053, "Fe": 0.071, "Ir": 0.078}, "spins along a": {"Mn": 0.029, "Fe": 0.082, "Ir": 0.046}}}, "ground_state": {"method": "r²SCAN", "program": "dft", "energy_above_hull_meV_per_atom": 51, "magnetic_order": "ferrimagnetic"}, "notes_on_the_results": {"notes": ["Spin–orbit coupling is added to the collinear state by second variation. In r²SCAN the spin moments within atomic spheres are Mn −3.67, Fe 2.79, Ir 0.23 μB. The magnetic atoms are taken to be those of Mn and Fe.", "The easy axis is c. Spins at right angles to it, along a, cost 1.36 meV per magnetic atom more, so K = 12.74 MJ/m³, to within about 0.35 from the k-points and how they are summed.", "In meV per magnetic atom, the energy along a less that along c is made of +1.43 from spin–orbit coupling in second variation with smearing, +0.02 from removing the smearing and −0.09 from the dipolar fields between the atoms (without a sample's shape). Half the change in each element's spin–orbit energy is Mn +0.12, Fe −0.08, Ir +1.26. That splits what two elements cause together equally between them, and would add up to the first part if second order were exact.", "Orbital moments are means over a site's atoms, projected on orthogonalised (Löwdin) atomic orbitals, in second variation, and positive where parallel to the atom's spin.", "The dipolar part is summed over the spin density of the run without spin–orbit coupling. It leaves out each atom's field on itself, taking an atom to be all the points that lie nearest to it. With touching spheres as the atoms, it would be −0.08 meV per magnetic atom, in place of −0.09.", "In its projected form, r²SCAN sees the spin density only along the direction that is being tested, so a tilt of the spins away from that direction has no exchange field. Symmetry lets the spins cant when they lie along some of these directions. The projected form leaves out the energy of that canting, which can exceed the whole anisotropy, and reverse its sign.", "The finest k-mesh has 5,488 points. The directions' energies are summed on it by tetrahedra, which have no smearing but converge more slowly with the k-mesh. The density, the spin and orbital moments and the elements' shares have a Gaussian smearing of 0.1 eV. The PAW data and the cutoff, of 627 eV, are the defaults of the DFT code."]}, "run_times": {"this_property": ["r²SCAN single point (4 atoms, 686 k-points, spin-polarised): 9 s on 4 vCPUs (Intel Xeon).", "NumPy and SciPy, dipolar sum over the spin density: 1 s on 4 vCPUs (Intel Xeon).", "r²SCAN single point with force-theorem magnetic anisotropy, continued from the converged state (4 atoms, 686 k-points, 5,488-point k-mesh for the non-self-consistent bands, spin-polarised): 57 s on 4 vCPUs (Intel Xeon).", "Together these used 4.5 vCPU-minutes."]}}